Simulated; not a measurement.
{"material": "amorphous Al₀.₆Sc₀.₄O₁.₅ on 4H-SiC", "family": "amorphous insulators on GaN and silicon carbide", "design": {"channel": "4H-SiC", "host": "Al", "guest": "Sc", "share": 0.4, "nitrogen": 0}, "what": "one cell of amorphous Al₀.₆Sc₀.₄O₁.₅", "formula": "Al29Sc19O72", "method": "Quenched from the melt with the learned potential PET-MAD, which also gave the vibrations, and relaxed with its cell in r²SCAN (our DFT code). The gap with vibrations is from one snapshot, so its difference from the gap at rest is noisy. A gap is at Γ. It passes over one filled level for every 20 anions, and up to as many empty ones that are spread over fewer than ten atoms. Our DFT code is version 0.2.0, and VASP is version 6.6.1, in our patched build r10. PET-MAD gives forces in two ways, as the gradient of its energy and by a quicker direct prediction, which needn't agree with it. This cell was quenched with the gradient, and the glasses in the method's own check against measurements with the direct forces. The optical permittivity is from r²SCAN in VASP.", "check_against_measurements": {"summary": "Barriers for holes were compared with 18 photoemission values from three groups, mostly of simple oxides on GaN. A change of insulator within one group's values was 0.63 eV off, against 1.03 eV for predicting no change, but among the metal oxides alone it was hardly better than predicting no change. Barriers for electrons failed the same check (1.6 eV off, no better than no change), and oxynitrides, the interface's own dipole and the other properties are unchecked.", "properties": {"barrier for holes": {"bar": "missed, with an error in a change of 0.63 eV, where 0.5 was allowed and predicting no change gives 1.03", "least_change_taken_as_resolved": "0.65 eV"}}, "failed": {"barrier for electrons": "an error in a change of 1.63 eV, against a bar of 0.50 and 1.60 for predicting no change"}}, "known_limit": "Against 12 measured cases on GaN and SiC, ten of this method's conduction edges were within about 0.8 eV, as often high as low. MgO's was about 3 eV too low, and that of an oxide of Al and Ti 1.5 eV too high. So a change in the barrier for electrons between insulators was no better than predicting none.", "caveats": ["By our own rule, a cell is partly crystallised if its cations' strongest Bragg peak is over half a perfect crystal's. Glassy ones have 0.15 to 0.4 of it, and some lie between.", "The hybrid's gaps of these glasses can miss those of real films by about 2 eV either way. Silica's is 9.9 eV against a measured 8.9 (Afanas'ev and Stesmans, 2000), and MgO's barriers on GaN are 2.3 eV for holes and 0.1 for electrons, against a measured 1.2 and 2.8 (Supardan and colleagues, 2019)."], "quench_ps": 13.8, "partly_crystallised": false, "density_g_cm3": 3.234, "optical_permittivity_zz": 3.273, "gap_ev": {"r2scan": 4.439, "hse06": 5.538, "dielectric_dependent_pbe0": 6.824, "dielectric_dependent_pbe0_with_vibrations": 6.686}, "cations": {"Al": {"anions_around": 4.345, "median_bond_angstrom": 1.786}, "Sc": {"anions_around": 5.789, "median_bond_angstrom": 2.128}}, "largest_force_left_ev_angstrom": 0.023, "structure_from_learned_potential": {"lattice_angstrom": [[11.284, 0.0, 0.0], [0.0, 11.284, 0.0], [0.0, 0.0, 11.284]], "sites_fractional": [["O", 0.5356, 0.7383, 0.1313], ["O", 0.2, 0.8986, 0.7412], ["O", 0.2772, 0.1799, 0.826], ["O", 0.2222, 0.748, 0.1139], ["Al", 0.5477, 0.2322, 0.5579], ["O", 0.5691, 0.3675, 0.4734], ["Al", 0.5811, 0.3862, 0.3141], ["O", 0.823, 0.1042, 0.7106], ["Al", 0.2931, 0.8514, 0.39], ["O", 0.5927, 0.9816, 0.3021], ["O", 0.944, 0.4343, 0.3503], ["O", 0.2494, 0.6404, 0.8587], ["Sc", 0.4838, 0.9236, 0.7894], ["O", 0.4611, 0.0233, 0.0904], ["Al", 0.4306, 0.2377, 0.8207], ["O", 0.1612, 0.114, 0.615], ["Al", 0.1391, 0.579, 0.9492], ["Al", 0.9203, 0.192, 0.7974], ["Al", 0.5946, 0.07, 0.9958], ["Al", 0.2198, 0.7404, 0.7344], ["Sc", 0.5399, 0.9393, 0.5235], ["O", 0.9198, 0.4791, 0.1265], ["Sc", 0.7908, 0.9326, 0.7232], ["Al", 0.9064, 0.4224, 0.4995], ["O", 0.7425, 0.8061, 0.0667], ["Al", 0.4534, 0.0273, 0.2509], ["Sc", 0.8727, 0.456, 0.9611], ["O", 0.1774, 0.5048, 0.0805], ["Al", 0.3545, 0.4133, 0.6248], ["O", 0.8384, 0.6076, 0.8746], ["O", 0.629, 0.1086, 0.4975], ["Al", 0.1984, 0.6397, 0.2297], ["O", 0.7605, 0.0669, 0.041], ["O", 0.0154, 0.4947, 0.5889], ["O", 0.4109, 0.005, 0.6371], ["O", 0.4264, 0.812, 0.4669], ["Sc", 0.4328, 0.6365, 0.8399], ["Al", 0.2564, 0.9899, 0.6239], ["O", 0.6673, 0.257, 0.6513], ["O", 0.5589, 0.3355, 0.8469], ["O", 0.5894, 0.6266, 0.5412], ["O", 0.486, 0.0983, 0.8725], ["Sc", 0.7693, 0.2449, 0.1187], ["Al", 0.9574, 0.7718, 0.622], ["O", 0.3421, 0.4769, 0.4825], ["O", 0.8126, 0.9311, 0.2568], ["O", 0.2331, 0.3345, 0.2441], ["O", 0.6204, 0.907, 0.6769], ["O", 0.8852, 0.8706, 0.8751], ["O", 0.994, 0.9249, 0.0727], ["O", 0.2386, 0.9532, 0.9763], ["Al", 0.1771, 0.2245, 0.7185], ["Sc", 0.6765, 0.8158, 0.2363], ["O", 0.9516, 0.2324, 0.1569], ["O", 0.2223, 0.6611, 0.6002], ["O", 0.2076, 0.1249, 0.1411], ["O", 0.4404, 0.3734, 0.2572], ["O", 0.159, 0.514, 0.3254], ["O", 0.482, 0.4998, 0.0386], ["Sc", 0.8008, 0.5055, 0.264], ["Sc", 0.0865, 0.9516, 0.8788], ["Al", 0.644, 0.4807, 0.5571], ["Sc", 0.3302, 0.4077, 0.101], ["O", 0.8069, 0.726, 0.6711], ["Sc", 0.1173, 0.6081, 0.4725], ["O", 0.6994, 0.4854, 0.7077], ["Al", 0.0699, 0.4309, 0.7198], ["O", 0.1085, 0.1624, 0.3518], ["O", 0.2159, 0.7215, 0.3659], ["O", 0.6106, 0.5356, 0.2674], ["O", 0.0435, 0.7054, 0.9739], ["O", 0.2171, 0.3786, 0.6864], ["O", 0.9416, 0.9224, 0.6186], ["O", 0.3851, 0.1372, 0.3337], ["Sc", 0.7447, 0.6965, 0.4872], ["O", 0.2079, 0.9371, 0.4868], ["Al", 0.94, 0.7218, 0.8618], ["Al", 0.7366, 0.0048, 0.3788], ["Al", 0.6051, 0.7867, 0.9805], ["Sc", 0.9379, 0.8076, 0.3217], ["O", 0.8738, 0.291, 0.5595], ["O", 0.7177, 0.3288, 0.2678], ["O", 0.4324, 0.5245, 0.6986], ["Al", 0.7262, 0.627, 0.7694], ["Sc", 0.0475, 0.3883, 0.2185], ["O", 0.0434, 0.7263, 0.743], ["Al", 0.0724, 0.7905, 0.1], ["O", 0.8517, 0.0802, 0.4526], ["Al", 0.313, 0.4495, 0.3321], ["O", 0.0333, 0.2803, 0.7399], ["O", 0.6293, 0.9312, 0.9134], ["O", 0.962, 0.7138, 0.4794], ["Al", 0.8338, 0.9287, 0.0249], ["Sc", 0.0384, 0.0811, 0.1959], ["O", 0.7146, 0.4083, 0.0285], ["Al", 0.5008, 0.5892, 0.1705], ["O", 0.6138, 0.6787, 0.86], ["O", 0.0374, 0.9492, 0.3224], ["Sc", 0.0453, 0.0444, 0.4738], ["O", 0.3934, 0.7585, 0.7157], ["O", 0.0323, 0.703, 0.2198], ["Sc", 0.4067, 0.6594, 0.562], ["O", 0.5986, 0.2172, 0.0622], ["Al", 0.5623, 0.3598, 0.0024], ["O", 0.827, 0.3073, 0.8529], ["O", 0.3511, 0.9075, 0.2563], ["O", 0.3524, 0.5737, 0.2277], ["Al", 0.6954, 0.3409, 0.7747], ["O", 0.388, 0.2935, 0.9822], ["Al", 0.7826, 0.1694, 0.5676], ["Al", 0.2477, 0.1833, 0.2838], ["O", 0.7755, 0.51, 0.4765], ["O", 0.7855, 0.6909, 0.3077], ["O", 0.4458, 0.8019, 0.9353], ["Sc", 0.3139, 0.1136, 0.9962], ["O", 0.4264, 0.2725, 0.6524], ["O", 0.7043, 0.8647, 0.4547], ["O", 0.0461, 0.4865, 0.8637], ["O", 0.0107, 0.098, 0.88], ["Sc", 0.3553, 0.856, 0.0791]]}, "structure_after_r2scan": {"lattice_angstrom": [[11.143, 0.021, 0.135], [0.021, 11.385, 0.02], [0.135, 0.02, 11.287]], "sites_fractional": [["O", 0.5285, 0.7372, 0.1302], ["O", 0.2011, 0.8993, 0.7477], ["O", 0.2749, 0.179, 0.8289], ["O", 0.2286, 0.7442, 0.1149], ["Al", 0.5465, 0.2463, 0.5529], ["O", 0.5552, 0.378, 0.4655], ["Al", 0.5763, 0.3933, 0.3093], ["O", 0.8021, 0.1149, 0.7092], ["Al", 0.2965, 0.8534, 0.3964], ["O", 0.5954, 0.9814, 0.3076], ["O", 0.9439, 0.4222, 0.3419], ["O", 0.2487, 0.6406, 0.8597], ["Sc", 0.4823, 0.9228, 0.7868], ["O", 0.4679, 0.0206, 0.0918], ["Al", 0.4296, 0.2355, 0.8194], ["O", 0.161, 0.115, 0.6187], ["Al", 0.1359, 0.5729, 0.9457], ["Al", 0.913, 0.1934, 0.7899], ["Al", 0.5989, 0.0688, 0.9938], ["Al", 0.2189, 0.7423, 0.7385], ["Sc", 0.5442, 0.9461, 0.5224], ["O", 0.916, 0.476, 0.1208], ["Sc", 0.7827, 0.9413, 0.7442], ["Al", 0.9139, 0.4068, 0.4928], ["O", 0.7356, 0.802, 0.0673], ["Al", 0.4573, 0.0282, 0.2519], ["Sc", 0.8674, 0.4601, 0.9562], ["O", 0.171, 0.4853, 0.0673], ["Al", 0.3535, 0.4165, 0.6244], ["O", 0.8354, 0.617, 0.8823], ["O", 0.6233, 0.1184, 0.5139], ["Al", 0.1993, 0.6483, 0.2393], ["O", 0.7587, 0.0629, 0.0481], ["O", 0.0182, 0.4845, 0.5819], ["O", 0.4098, 0.0024, 0.6374], ["O", 0.4326, 0.8144, 0.4683], ["Sc", 0.4331, 0.6351, 0.841], ["Al", 0.2537, 0.99, 0.628], ["O", 0.6757, 0.3025, 0.6248], ["O", 0.56, 0.3286, 0.8413], ["O", 0.5949, 0.6172, 0.541], ["O", 0.4855, 0.0964, 0.8726], ["Sc", 0.7684, 0.2461, 0.1157], ["Al", 0.955, 0.7832, 0.6275], ["O", 0.3287, 0.4784, 0.4826], ["O", 0.8158, 0.9163, 0.2351], ["O", 0.2288, 0.3356, 0.2488], ["O", 0.624, 0.9084, 0.6718], ["O", 0.8898, 0.8733, 0.8881], ["O", 0.0024, 0.9245, 0.0776], ["O", 0.2363, 0.9551, 0.983], ["Al", 0.1762, 0.2247, 0.7217], ["Sc", 0.6724, 0.7932, 0.2387], ["O", 0.9538, 0.228, 0.1558], ["O", 0.2266, 0.6634, 0.6053], ["O", 0.214, 0.1296, 0.1444], ["O", 0.4376, 0.3777, 0.25], ["O", 0.1536, 0.5205, 0.3244], ["O", 0.4776, 0.4999, 0.03], ["Sc", 0.8029, 0.5006, 0.2633], ["Sc", 0.08, 0.9551, 0.884], ["Al", 0.6494, 0.468, 0.564], ["Sc", 0.327, 0.4046, 0.0984], ["O", 0.8051, 0.7324, 0.6743], ["Sc", 0.1232, 0.6061, 0.481], ["O", 0.7036, 0.4957, 0.7162], ["Al", 0.0679, 0.4291, 0.7172], ["O", 0.112, 0.1567, 0.3555], ["O", 0.2194, 0.7249, 0.3729], ["O", 0.6087, 0.5408, 0.259], ["O", 0.0446, 0.7009, 0.9784], ["O", 0.2179, 0.3778, 0.6922], ["O", 0.9374, 0.9326, 0.6282], ["O", 0.3908, 0.1407, 0.3328], ["Sc", 0.7521, 0.6867, 0.4922], ["O", 0.2056, 0.9363, 0.4928], ["Al", 0.9411, 0.7268, 0.8693], ["Al", 0.7461, 0.9876, 0.3609], ["Al", 0.6035, 0.7912, 0.9781], ["Sc", 0.9414, 0.8024, 0.3271], ["O", 0.8958, 0.2678, 0.5441], ["O", 0.7134, 0.3308, 0.2642], ["O", 0.4326, 0.5245, 0.6983], ["Al", 0.7284, 0.6344, 0.7737], ["Sc", 0.0481, 0.3863, 0.2065], ["O", 0.0421, 0.7316, 0.7452], ["Al", 0.0793, 0.7891, 0.0983], ["O", 0.8433, 0.072, 0.4414], ["Al", 0.3066, 0.452, 0.3306], ["O", 0.0309, 0.2814, 0.7408], ["O", 0.6359, 0.9329, 0.9038], ["O", 0.9656, 0.7169, 0.4879], ["Al", 0.8351, 0.9257, 0.0566], ["Sc", 0.0441, 0.0812, 0.2026], ["O", 0.7092, 0.4082, 0.0245], ["Al", 0.4959, 0.5869, 0.1622], ["O", 0.6107, 0.6834, 0.8614], ["O", 0.0307, 0.9492, 0.3297], ["Sc", 0.0417, 0.0462, 0.48], ["O", 0.3973, 0.7584, 0.7181], ["O", 0.0376, 0.7049, 0.2213], ["Sc", 0.4134, 0.6625, 0.5649], ["O", 0.6002, 0.2157, 0.0561], ["Al", 0.5588, 0.356, 0.9971], ["O", 0.8245, 0.3102, 0.8489], ["O", 0.3516, 0.9117, 0.2612], ["O", 0.3471, 0.5727, 0.224], ["Al", 0.6971, 0.3492, 0.7705], ["O", 0.3902, 0.2913, 0.9815], ["Al", 0.7799, 0.1668, 0.5563], ["Al", 0.2515, 0.1862, 0.2864], ["O", 0.7823, 0.498, 0.4801], ["O", 0.793, 0.6802, 0.3089], ["O", 0.445, 0.8092, 0.9354], ["Sc", 0.3173, 0.1106, 0.9963], ["O", 0.4262, 0.275, 0.6536], ["O", 0.7132, 0.8528, 0.4401], ["O", 0.0393, 0.4907, 0.8567], ["O", 0.9992, 0.0973, 0.8722], ["Sc", 0.3571, 0.8586, 0.0828]]}, "run_times": ["r²SCAN and HSE06 on the channel's crystal in our DFT code (8 atoms): 8 s on 16 vCPUs (Intel Xeon).", "melt and quench of the insulator on the channel with PET-MAD, 10 runs (285 atoms): 1,368 to 2,111 s each on 16 vCPUs (AMD EPYC).", "r²SCAN relaxation of the stack in our DFT code, 10 runs (381 atoms): 144 to 505 s each on 16 vCPUs (AMD EPYC, Intel Xeon).", "melt, quench and vibrations of the glass with PET-MAD, on its energy's gradient, 6 runs (120 atoms): 4,727 to 6,470 s each on 4 vCPUs (AMD EPYC).", "r²SCAN relaxation of the glass in our DFT code, 6 runs (120 atoms): 96 to 236 s each on 16 vCPUs (AMD EPYC, Intel Xeon).", "levels of the glass in our DFT code, once with HSE06 and twice with dielectric-dependent PBE0, 6 runs (120 atoms): 203 to 585 s each on 16 vCPUs (AMD EPYC, Intel Xeon)."]}